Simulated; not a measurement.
{"material": "amorphous SiO₂/largely crystalline HfO₂ with an oxide layer of 50% Ga and 50% V", "family": "dipole layers between amorphous silica and largely crystalline hafnia", "design": {"dopant": "V", "codopant": "Ga", "share": 50}, "added_cations_1e14_per_cm2": {"Ga": 3.63, "V": 3.63}, "method": "Learned potentials made this structure. NEP89 quenched the two films, and PET-MAD relaxed them, and then, with every mass set to 25 u, melted the middle of the stack at 5000 K, held it at 3200 K for 4.5 ps, cooled it to 1400 K in 9 ps and then to 100 K, and relaxed it. r²SCAN at 500 eV (PAW, Γ point, dipole correction) then relaxed it for up to 12 steps, towards 0.12 eV/Å. Atoms tagged 0 stayed where the potentials put them, and those tagged 2 moved as one body. The undoped stacks' and crystalline oxides' values were calculated beforehand in the DFT code, with the same PAW files. A threshold shift is the vacuum step of a blank, which is the same stack with a layer of HfO₂, less this stack's.", "check_against_measurements": "This method missed its check: for six elements, differences between mean shifts were 0.32 V off, where 0.25 was allowed and predicting no change gives 0.44. That supports a large change's direction, and not its size. The other quantities are unchecked. No measured shift was compared for Ga. No measured shift was compared for V.", "limits": "There is no silicon channel, gate metal or fixed charge, and the layer was put at the interface by hand. The potentials have no explicit long-range electrostatics. PET-MAD's energies favour large dipoles more than r²SCAN's do, so it probably exaggerates differences between layers. The slab's free faces can set its gap. The melt's height is fixed by an assumed volume for each oxide, which the added thickness mostly repeats.", "note": "This is one small glass. Its step scatters from glass to glass by 0.6 to 1.2 V, depending on the layer, so only the mean of many is a prediction. A state's shares are as the DFT code divides it among the atoms, and another division would give other shares.", "zero_of_the_shifts": "The blank only adds HfO₂ to HfO₂, which should shift nothing, yet its vacuum step lies 0.26 ± 0.05 V from that of the stack with no layer, for an unknown cause. So the zero of these shifts is unsure by about that much, and those from the blank were mostly more negative than the measured ones. This layer's mean shift is negative from the blank and positive from the stack with no layer, so the calculation doesn't show which way it moves a threshold.", "threshold_shift_of_all_cells_V": {"mean": -0.063, "standard_error": 0.073, "cells": 124, "mean_from_the_stack_with_no_layer": 0.216}, "r2SCAN": {"vacuum_step_hafnia_less_silica_eV": -2.176, "slab_gap_eV": 1.413, "highest_filled_state_shares": {"Si": 0.01, "O": 0.94, "Hf": 0.04, "V": 0.0, "Ga": 0.01}, "lowest_empty_state_shares": {"Si": 0.0, "O": 0.26, "Hf": 0.02, "V": 0.72, "Ga": 0.0}, "threshold_shift_V": 0.244, "largest_force_left_eV_per_angstrom": 0.062, "dopants": {"Ga": {"effective_coordination_number": 3.64, "oxygen_bond_angstrom": 1.829, "share_of_its_oxygens_on_Si": 0.47, "share_of_its_oxygens_on_Hf": 0.53}, "V": {"effective_coordination_number": 3.58, "oxygen_bond_angstrom": 1.709, "share_of_its_oxygens_on_Si": 0.21, "share_of_its_oxygens_on_Hf": 0.43}}, "Si_O_Si_bridges": 43, "oxygens_on_one_Si": 10, "O_O_bonds": 0}, "structure_from_the_learned_potentials": {"cell_angstrom": [10.5, 10.5, 29.0], "elements": "Si O O O O Si Si O O O Si O Si O O Si Si O Si Si O O O O O O O Si O O Si O O O O O O O Si O Si Si O O Si O Si O O O O Si O O O O Si O O O Si O O Si O O Si O O Si Si Si O Hf Hf O O O O O O O O Hf O Hf O O O O O Hf O Hf O Hf O O O O O Hf Hf O O Hf Hf O O O O O Hf Hf O O O O Hf Hf O O O O Hf Hf O O O O Hf Hf O O Hf Hf O Hf Hf O O O Hf O O V Ga Ga O O O O O Ga V V O O O O O O O V Ga O O O", "tags": "000001011011011100101010101100101100001101100101011011011110000110100100221222121111112221212121122121112212111222111122122112111222222112212211111111111111111111111111", "positions_angstrom": [[2.89, 8.423, 5.66], [7.888, 6.806, 6.008], [8.286, 2.009, 6.986], [9.665, 8.575, 5.512], [4.387, 8.602, 5.084], [7.654, 4.726, 12.054], [6.776, 9.222, 8.541], [4.607, 3.635, 10.028], [4.137, 2.262, 12.21], [8.072, 8.752, 7.677], [10.152, 8.451, 11.195], [0.099, 4.555, 9.885], [1.938, 3.24, 6.727], [7.573, 10.457, 9.253], [7.751, 9.777, 14.551], [9.377, 5.614, 9.758], [1.843, 8.073, 8.201], [3.144, 2.26, 6.247], [7.812, 8.698, 13.344], [1.388, 6.0, 6.201], [6.375, 1.91, 10.258], [4.971, 0.527, 5.494], [1.067, 8.019, 11.907], [1.742, 9.541, 5.302], [8.044, 7.279, 14.047], [8.966, 5.626, 8.196], [9.711, 7.158, 10.262], [8.921, 5.969, 14.207], [0.643, 9.047, 7.66], [0.4, 2.81, 6.422], [10.437, 0.983, 10.05], [2.182, 4.626, 5.964], [3.94, 8.155, 11.614], [6.999, 3.246, 12.406], [7.006, 9.18, 5.249], [5.868, 2.868, 5.939], [1.496, 6.551, 7.733], [10.315, 5.756, 5.904], [2.418, 8.678, 11.263], [5.986, 8.62, 9.871], [8.16, 8.385, 6.083], [7.674, 0.963, 10.476], [9.083, 1.693, 10.595], [10.125, 0.452, 6.032], [8.85, 5.644, 6.573], [1.12, 2.019, 10.438], [0.329, 9.528, 6.122], [2.237, 8.284, 9.7], [4.987, 1.571, 7.998], [8.088, 4.973, 10.512], [2.36, 4.104, 10.969], [9.874, 1.693, 7.004], [10.401, 9.883, 10.37], [5.015, 0.009, 11.721], [2.157, 7.042, 5.224], [6.409, 8.503, 12.536], [5.377, 8.937, 11.39], [0.241, 1.973, 14.18], [9.028, 8.838, 12.269], [5.635, 9.435, 7.414], [4.702, 1.822, 6.406], [6.578, 3.609, 8.3], [3.113, 8.473, 7.277], [3.834, 3.74, 11.495], [9.043, 5.068, 12.858], [1.97, 3.516, 8.312], [1.358, 3.541, 9.848], [10.328, 1.296, 8.488], [8.047, 4.34, 6.108], [5.54, 2.69, 9.119], [7.188, 3.207, 6.83], [5.518, 9.542, 5.801], [3.524, 2.044, 22.088], [0.024, 0.574, 23.481], [5.859, 6.891, 17.181], [7.02, 2.044, 22.093], [5.269, 4.531, 23.858], [5.275, 6.972, 23.909], [5.416, 0.61, 19.637], [5.276, 9.781, 23.854], [9.907, 5.486, 17.847], [6.837, 7.88, 18.852], [8.87, 8.564, 20.176], [3.537, 9.84, 19.779], [0.074, 0.553, 18.209], [10.495, 4.639, 19.724], [0.021, 4.572, 21.901], [0.018, 7.295, 22.096], [0.029, 9.823, 21.897], [8.734, 0.544, 20.068], [1.776, 9.778, 23.852], [4.189, 10.466, 16.2], [3.521, 4.572, 21.902], [3.536, 4.723, 19.694], [0.022, 2.046, 22.095], [7.185, 4.464, 19.758], [1.814, 6.746, 16.882], [3.522, 7.293, 22.098], [8.77, 4.531, 23.856], [7.909, 7.658, 16.691], [7.026, 7.291, 22.09], [1.747, 1.929, 18.571], [8.735, 7.18, 18.524], [1.797, 3.5, 20.238], [1.776, 1.72, 23.904], [3.525, 0.574, 23.479], [5.176, 2.099, 18.365], [8.768, 6.976, 23.916], [5.486, 8.94, 16.506], [5.288, 3.624, 20.177], [8.777, 3.303, 20.211], [3.528, 9.818, 21.897], [7.022, 5.825, 23.485], [8.77, 3.161, 22.383], [4.637, 5.939, 18.569], [3.121, 8.517, 18.158], [7.083, 2.867, 18.376], [1.775, 5.97, 19.43], [7.021, 0.576, 23.484], [8.772, 8.411, 22.381], [5.36, 1.443, 16.533], [1.77, 4.528, 23.857], [8.776, 9.784, 23.849], [8.752, 5.823, 20.077], [8.866, 1.699, 18.464], [1.771, 8.409, 22.38], [9.196, 2.705, 16.469], [1.796, 8.583, 20.242], [3.457, 3.223, 18.327], [5.27, 1.724, 23.911], [5.271, 3.163, 22.383], [5.275, 8.409, 22.382], [1.766, 6.97, 23.91], [7.022, 9.821, 21.9], [0.017, 5.824, 23.486], [6.988, 9.688, 19.744], [1.833, 0.611, 20.08], [1.773, 3.162, 22.381], [3.519, 5.823, 23.488], [7.287, 5.431, 17.912], [8.77, 1.724, 23.91], [7.023, 4.569, 21.902], [0.047, 9.862, 19.81], [0.045, 3.032, 18.547], [10.412, 6.514, 14.63], [1.774, 7.486, 18.431], [5.24, 5.663, 13.72], [3.457, 0.547, 12.684], [1.12, 4.239, 15.494], [3.414, 0.586, 18.034], [5.143, 8.741, 20.346], [4.118, 4.784, 12.656], [2.298, 10.246, 11.591], [7.388, 9.406, 16.28], [6.109, 1.682, 12.488], [1.397, 5.94, 15.316], [5.328, 6.138, 15.43], [1.578, 1.78, 16.474], [8.205, 5.003, 15.251], [3.431, 0.114, 14.434], [7.409, 0.531, 12.022], [5.947, 1.367, 14.013], [6.541, 5.778, 12.499], [0.366, 2.612, 15.617], [8.661, 4.489, 16.864], [7.689, 10.473, 17.794], [0.154, 8.206, 18.361], [2.6, 6.258, 14.342]]}, "structure_after_r2SCAN": {"cell_angstrom": [10.5, 10.5, 29.0], "elements": "Si O O O O Si Si O O O Si O Si O O Si Si O Si Si O O O O O O O Si O O Si O O O O O O O Si O Si Si O O Si O Si O O O O Si O O O O Si O O O Si O O Si O O Si O O Si Si Si O Hf Hf O O O O O O O O Hf O Hf O O O O O Hf O Hf O Hf O O O O O Hf Hf O O Hf Hf O O O O O Hf Hf O O O O Hf Hf O O O O Hf Hf O O O O Hf Hf O O Hf Hf O Hf Hf O O O Hf O O V Ga Ga O O O O O Ga V V O O O O O O O V Ga O O O", "tags": "000001011011011100101010101100101100001101100101011011011110000110100100221222121111112221212121122121112212111222111122122112111222222112212211111111111111111111111111", "positions_angstrom": [[2.89, 8.423, 5.66], [7.888, 6.806, 6.008], [8.286, 2.009, 6.986], [9.665, 8.575, 5.512], [4.387, 8.602, 5.084], [7.693, 4.666, 12.008], [6.776, 9.222, 8.541], [4.58, 3.56, 10.007], [4.136, 2.184, 12.203], [8.072, 8.752, 7.677], [10.183, 8.408, 11.17], [0.092, 4.497, 9.88], [1.938, 3.24, 6.727], [7.576, 10.439, 9.271], [7.766, 9.592, 14.557], [9.391, 5.576, 9.742], [1.843, 8.073, 8.201], [3.144, 2.26, 6.247], [7.854, 8.563, 13.307], [1.388, 6.0, 6.201], [6.416, 1.904, 10.249], [4.971, 0.527, 5.494], [1.089, 7.982, 11.904], [1.742, 9.541, 5.302], [8.168, 7.147, 14.002], [8.966, 5.626, 8.196], [9.742, 7.106, 10.26], [9.033, 5.824, 14.144], [0.643, 9.047, 7.66], [0.4, 2.81, 6.422], [10.461, 0.942, 10.038], [2.182, 4.626, 5.964], [3.962, 8.114, 11.616], [7.014, 3.214, 12.388], [7.006, 9.18, 5.249], [5.868, 2.868, 5.939], [1.496, 6.551, 7.733], [10.315, 5.756, 5.904], [2.442, 8.637, 11.259], [6.013, 8.574, 9.864], [8.16, 8.385, 6.083], [7.7, 0.945, 10.489], [9.12, 1.649, 10.621], [10.125, 0.452, 6.032], [8.85, 5.644, 6.573], [1.158, 1.965, 10.418], [0.329, 9.528, 6.122], [2.252, 8.255, 9.7], [4.987, 1.571, 7.998], [8.083, 4.933, 10.467], [2.345, 4.051, 10.988], [9.874, 1.693, 7.004], [10.425, 9.839, 10.351], [5.073, -0.05, 11.702], [2.157, 7.042, 5.224], [6.435, 8.406, 12.531], [5.411, 8.872, 11.381], [0.354, 1.542, 14.077], [9.043, 8.785, 12.231], [5.635, 9.435, 7.414], [4.702, 1.822, 6.406], [6.578, 3.609, 8.3], [3.113, 8.473, 7.277], [3.821, 3.645, 11.465], [9.118, 4.973, 12.764], [1.97, 3.516, 8.312], [1.36, 3.499, 9.84], [10.328, 1.296, 8.488], [8.047, 4.34, 6.108], [5.562, 2.664, 9.11], [7.188, 3.207, 6.83], [5.518, 9.542, 5.801], [3.65, 1.582, 21.991], [0.149, 0.112, 23.384], [5.982, 6.474, 17.167], [7.145, 1.582, 21.996], [5.395, 4.069, 23.761], [5.4, 6.51, 23.812], [5.518, 0.161, 19.545], [5.401, 9.319, 23.757], [10.054, 5.071, 17.782], [6.98, 7.436, 18.81], [9.006, 8.132, 20.085], [3.664, 9.385, 19.676], [0.19, 0.128, 18.098], [10.611, 4.197, 19.635], [0.146, 4.11, 21.804], [0.144, 6.833, 21.999], [0.155, 9.361, 21.8], [8.887, 0.127, 19.988], [1.902, 9.316, 23.755], [4.285, 10.003, 16.117], [3.647, 4.11, 21.805], [3.675, 4.239, 19.62], [0.148, 1.584, 21.998], [7.295, 4.034, 19.652], [1.894, 6.275, 16.84], [3.648, 6.831, 22.001], [8.896, 4.069, 23.76], [8.072, 7.297, 16.645], [7.152, 6.829, 21.993], [1.864, 1.498, 18.467], [8.883, 6.759, 18.446], [1.925, 3.037, 20.138], [1.902, 1.258, 23.807], [3.65, 0.112, 23.382], [5.309, 1.641, 18.261], [8.894, 6.514, 23.819], [5.604, 8.5, 16.466], [5.413, 3.142, 20.102], [8.884, 2.864, 20.11], [3.654, 9.356, 21.8], [7.148, 5.363, 23.388], [8.896, 2.699, 22.286], [4.825, 5.458, 18.563], [3.279, 8.022, 18.091], [7.192, 2.434, 18.283], [1.92, 5.522, 19.372], [7.147, 0.114, 23.387], [8.897, 7.949, 22.284], [5.524, 0.905, 16.477], [1.895, 4.066, 23.76], [8.902, 9.322, 23.752], [8.864, 5.378, 19.999], [8.984, 1.284, 18.38], [1.897, 7.947, 22.284], [9.328, 2.364, 16.356], [1.921, 8.115, 20.144], [3.596, 2.772, 18.227], [5.396, 1.262, 23.814], [5.397, 2.702, 22.286], [5.401, 7.947, 22.285], [1.892, 6.508, 23.813], [7.148, 9.359, 21.803], [0.143, 5.362, 23.389], [7.113, 9.253, 19.661], [1.95, 0.158, 19.977], [1.898, 2.7, 22.284], [3.645, 5.361, 23.391], [7.437, 5.013, 17.807], [8.896, 1.262, 23.813], [7.149, 4.107, 21.805], [0.173, 9.443, 19.707], [0.159, 2.603, 18.465], [10.54, 6.341, 14.57], [1.897, 7.033, 18.386], [5.314, 5.463, 13.692], [3.517, 0.455, 12.664], [1.162, 3.924, 15.245], [3.501, 0.131, 17.925], [5.261, 8.296, 20.249], [4.174, 4.696, 12.593], [2.329, 10.203, 11.577], [7.483, 9.015, 16.237], [6.132, 1.646, 12.486], [1.487, 5.632, 15.2], [5.421, 5.761, 15.43], [1.682, 1.48, 16.375], [8.366, 4.802, 15.167], [3.575, -0.152, 14.369], [7.438, 0.51, 12.038], [5.959, 1.387, 14.013], [6.609, 5.73, 12.498], [0.475, 2.267, 15.474], [8.817, 4.135, 16.723], [7.791, 10.058, 17.762], [0.292, 7.791, 18.274], [2.722, 6.048, 14.301]]}, "run_times": ["melt and quench of 2 cells with the learned potential PET-MAD, 64 runs (168 atoms): 2,579 to 6,578 s each on 4 vCPUs (AMD EPYC, Intel Xeon).", "r²SCAN relaxation, 128 runs (168 atoms): 126 to 1,663 s each on 16 vCPUs (AMD EPYC, Intel Xeon).", "HSE06 single point, 4 runs (168 atoms): 616 to 1,709 s each on 16 vCPUs (AMD EPYC, Intel Xeon)."]}